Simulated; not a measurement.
{"formula": "Zr6CuTe2", "space_group": "P-62m", "property": "surface energy and work function", "of": {"face": "(1 1 -2 0)", "terminations": ["Zr, with 2 Zr at 0.27 Å beneath it as cut", "2 Zr, with CuTe2 at 0.92 Å beneath it as cut"]}, "method": {"name": "r²SCAN on a slab", "program": "dft", "known_error": "In our r²SCAN tests, work functions were 0.2 eV too low on average and up to 0.7 (37 faces of 16 crystals), and five elements' mean surface energies within 21% of measurement; compounds' are untested."}, "notes": ["The surface stress is rough: in our test on one face of a metal, it went from 0.8 to 1.9 N/m with the mesh and the thickness.", "The cut breaks 19.8 Zr–Zr (3.31 to 3.32 Å), 15.8 Zr–Te (2.98 to 3.00 Å) and 2.0 Zr–Cu (3.12 Å) bonds per nm², for the two new faces together.", "The slab's two sides differ, so its energy and stress are their means, and any pair of numbers is in the order of the terminations.", "The slab is bare and stoichiometric. A learned potential (PET-OMat) chose its cut and starting positions, from which r²SCAN relaxed it, with its middle held. A reconstruction may have been missed, and no other thickness was tried.", "The values leave out spin–orbit coupling."], "values": {"mean_surface_energy_J_per_m2": 1.48, "work_function_eV": [3.66, 2.98], "mean_tensile_surface_stress_averaged_over_directions_N_per_m": 1.2, "outer_atoms_move_out_from_slab_middle_A": [{"Zr": 0.1}, {"Zr": -0.14}]}, "structure": {"cell": {"a": 7.654, "c": 3.818}, "sites": [["Zr", "3f", 0.4078, 0, 0], ["Zr", "3g", 0.7604, 0, 0.5], ["Cu", "1a", 0, 0, 0], ["Te", "2d", "1/3", "2/3", 0.5]], "relaxed_in": "r²SCAN", "starting_structure": "a calculated one from the Alexandria database", "slab": {"atoms": 27, "thickness_A": 11.5, "surface_cell": {"a": 3.82, "b": 13.26, "gamma": 90.0}}}, "ground_state": {"method": "r²SCAN", "program": "dft", "energy_above_hull_meV_per_atom": 0, "magnetic_order": "none"}, "run_times": {"this_property": ["The learned potential PET-OMat, first guess at the structure, which DFT may not use (9 atoms): 9 s on 4 vCPUs (AMD EPYC).", "The learned potential PET-OMat, screening and relaxations of candidate slabs, 3 runs (at most 112 atoms): from 27 s (1 face) to 3.6 min (9 faces) on 16 vCPUs, summing to 5.1 min.", "r²SCAN relaxation in a fixed cell, 3 runs (cell with vacuum, 5 steps): from 26 s (18 atoms, 50 k-points) to 48 s (27 atoms, 30 k-points) on 16 vCPUs, summing to 1.7 min.", "r²SCAN single point, 3 runs (cell with vacuum): from 24 s (27 atoms, 64 k-points) to 52 s (27 atoms, 75 k-points) on 16 vCPUs, summing to 1.8 min.", "r²SCAN single point, 3 runs (9 atoms): from 26 s (1,088 k-points) to 87 s (1,200 k-points) on 4 vCPUs (AMD EPYC), summing to 3.3 min.", "Together these used 2.5 vCPU-hours.", "These runs were for 3 cuts of its faces together."]}}